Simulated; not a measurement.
{"formula": "ZrMnCoP2", "space_group": "I-4m2", "property": "magnetic ground state among collinear orders", "method": {"name": "r²SCAN", "program": "dft", "known_error": "On metals of V to Ni other than oxides and halides in our tests, it told rightly whether a magnet has a net moment or is an antiferromagnet in 82 of 96, made strong magnets' net moments 14% too large on average, and gave moments to 13 of 22 that have no magnetic order. Its competing phases and elements may have used any of our builds. Put on one zero, their energies agreed within 0.13 meV per atom in nine of ten, but about one magnetic run in fifty ended in another state."}, "notes": ["r²SCAN puts the magnetic metals Cr, Fe and Co too low in energy beside many of their compounds, so one that has been made can seem unstable, most of all where that element is among its competing phases."], "values": {"magnetic_order": "none", "kind_of_order_is_decided_in_this_method": true, "net_moment_μB_per_formula_unit": 0.0}, "structure": {"cell": {"a": 3.717, "c": 9.245}, "sites": [["Zr", "2a", 0, 0, 0], ["Mn", "2c", 0, 0.5, 0.25], ["Co", "2d", 0, 0.5, 0.75], ["P", "4e", 0, 0, 0.3744]], "relaxed_in": "r²SCAN", "starting_structure": "a calculated one from the Alexandria database"}, "ground_state": {"method": "r²SCAN", "program": "dft", "energy_above_hull_meV_per_atom": 168}, "notes_on_the_results": {"notes": ["No lower state came from starting with parallel or opposed spins. The first, coarse run had moments, which died in the relaxation."]}}